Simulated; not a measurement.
{"step": "HCl* → Cl* + H*", "face": "Mo(110)", "about": "Part of a network of reactions for the thermal atomic layer deposition of Mo on itself. The slab was cut from the crystal at rev-vdW-DF2's lattice (a = 3.149 Å), and is 6.7 Å thick, with its lowest 50% of atoms held. In rev-vdW-DF2's tests of this slab with Cl, CO and an adatom, a finer k-mesh than the energies' moved an energy of adsorption by up to 0.03 eV (1.5%), a wider cell (where the site was the same) by 0.02 eV (0.8%), and more held layers by 0.02 eV (0.9%), where the percentages are of those energies' mean size. ", "method": "Plane-wave PAW DFT in our DFT code. rev-vdW-DF2 made the structures and vibrations, from starts that learned potentials proposed, and r²SCAN+rVV10, optB88-vdW and RPBE are single points on those structures. optB88-vdW is close kin to rev-vdW-DF2, so their agreement shows little, and RPBE has no dispersion, so it binds large fragments too weakly. A star marks what is adsorbed. Each fragment is alone in its cell on a clean face, where a film that grows is crowded and rough. Energies are electronic, with no zero-point energy unless they say so. The slab is Mo64, with its lowest 32 atoms held, in a cell of 1.12 nm² by 25 Å, with a dipole correction. Its k-mesh is 2×2 shifted for structures and 3×3 for energies, which are extrapolated from a Gaussian smearing of 0.2 eV. Each energy had a search for lower electronic states. rev-vdW-DF2's also tested for a magnet, and the other methods have spin only where it found one. Wavenumbers are with the slab held still, so by the reduced mass the stretch of a bond to one of its atoms is too low, by up to about half where that atom is much the lighter. Reactants and products are each at their lowest found, and apart, from runs that aren't among those timed here. Free molecules and solids were relaxed in rev-vdW-DF2 too, in cells and meshes of their own, and each method has one cutoff for them and the slab. Atoms count as bonded within 1.22 times the sum of their covalent radii plus 0.1 Å, and hollows of different stacking aren't told apart.", "search": "The learned potential PET-MAD began 18 scans and 40 guesses with the bonds half made, and refined the lowest, which it also tried at 24 other places. Another learned potential climbed from 32 copies of the lowest tops. DFT tried 1 of the lowest paths, and a lower one may exist. Moves between sites and conformers are taken to be faster than the step. One calculator jumped between all these structures, which is the likely cause of any warning on its trajectory's energy.", "known_errors": ["Against 15 barriers of small molecules on Ru, Rh, Ir and NiAl, derived from measurements (three are those of functionals that match molecular beams, one of them RPBE), the mean absolute error was 0.41 eV (46% of the mean size) in rev-vdW-DF2, 0.50 (55%) in r²SCAN+rVV10, 0.35 (39%) in optB88-vdW and 0.16 (18%) in RPBE. On average rev-vdW-DF2 put the 7 from the gas 0.56 eV (77%) too low, the 5 splittings on the surface 0.29 eV (31%) too low and the 3 recombinations 0.28 eV (22%) too high. In rev-vdW-DF2, 29 differences between them of over 0.2 eV (0.87 on average) were 58% off, and 86% had the right sign. So rev-vdW-DF2 missed our pass mark (0.2 eV and 25%, with differences under 50% off and 85% right in sign). RPBE met it. Trends between faces are barely tested. No measured case had a halogen, a precursor or a large ligand, or was on Mo or a silicide.", "A random 162 steps were searched again on PET-MAD alone, about three times as hard and from another seed. In rev-vdW-DF2 its top was over 0.1 eV lower (about 14% of a typical barrier) in 24, and that much higher in 11. Only 10 of the lower ones were converged saddles that lead to the products, and those were at most 0.5 eV lower.", "As a test of the program alone, VASP made r²SCAN+rVV10 single points on the same structures for 1099 steps of smaller fragments without spin. Its barriers differed from our DFT code's by a mean 0.004 eV (0.6% of their mean size), and by at most 0.03."], "outcome": "On the lowest proposed path DFT found no saddle, and its start relaxed straight to the products. The top is no stationary point: DFT relaxed it with its reacting coordinates held where PET-MAD's path was highest, and with springs on any other bond within the adsorbate that was about to part.", "reaction_energy_eV": {"rev-vdW-DF2": -2.49, "r²SCAN+rVV10": -2.68, "optB88-vdW": -2.47, "RPBE": -2.27, "range": "0.41 eV, 17% of their mean size (0.21 eV without RPBE)", "signs": "agree"}, "in_rev-vdW-DF2": {"apart": {"HCl*": "Cl to 1 Mo", "Cl*": "Cl to 3 Mo", "H*": "H to 3 Mo"}, "along_the_path": {"top": {"eV_against_the_top_on_the_structures_mesh": 0.0, "parting_Cl1–H2_Å": 1.28, "bonded": "no bond to the slab"}, "after": {"eV_against_the_top_on_the_structures_mesh": -2.7, "parting_Cl1–H2_Å": 2.95, "bonded": "Cl to 3 Mo; H to 3 Mo"}}, "at_the_top": {"bonds_to_the_slab_Å": "none, and the nearest contact is 3.08 Å", "own_bonds_Å": {"Cl1–H2": 1.28}, "bader_charge_e": -0.05, "bader_charges_e": {"Cl1": -0.32, "H2": 0.26}, "work_function_eV": {"clean": 4.84, "with_it": 4.36}, "largest_move_of_a_slab_atom_Å": 0.05, "wavenumbers_cm-1": "387i 293i 32 40 65 2864", "structure_Å": "Cl1 0.00 0.00 3.02; H2 0.64 -0.38 4.06"}}, "notes": ["No barrier was sought between the gas and its adsorbed state."], "run_times": ["a search for a fragment's poses with the learned potential PET-MAD (66 atoms): 84 s on 16 vCPUs (AMD EPYC).", "a search for a step's saddles with the learned potential PET-MAD (66 atoms): 232 s on 16 vCPUs (AMD EPYC).", "rev-vdW-DF2 search for a saddle and its ends in our DFT code, with the learned potential PET-MAD choosing the steps, 2 runs (66 atoms): 162 to 657 s each on 16 vCPUs (AMD EPYC).", "rev-vdW-DF2 relaxation of a slab in our DFT code (64 atoms): 29 s on 16 vCPUs (AMD EPYC).", "rev-vdW-DF2 single point on a slab in our DFT code, with a search for lower electronic states, 3 runs (64 to 66 atoms): 20 to 281 s each on 16 vCPUs (AMD EPYC).", "r²SCAN+rVV10 single point on a slab in our DFT code, with a search for lower electronic states, 2 runs (64 to 66 atoms): 125 to 166 s each on 16 vCPUs (AMD EPYC).", "optB88-vdW single point on a slab in our DFT code, with a search for lower electronic states, 2 runs (64 to 66 atoms): 41 to 43 s each on 16 vCPUs (AMD EPYC).", "RPBE single point on a slab in our DFT code, with a search for lower electronic states, 2 runs (64 to 66 atoms): 37 to 45 s each on 16 vCPUs (AMD EPYC).", "searches for saddles and their ends with a learned potential, and not DFT (66 atoms): 42 s on one shared H100.", "rev-vdW-DF2 force constants of an adsorbate by finite differences in our DFT code (66 atoms): 200 s on 16 vCPUs (AMD EPYC)."]}